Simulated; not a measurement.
{"formula": "Ga5As3S3", "space_group": "Pmm2", "property": "phonon spectrum", "method": {"name": "harmonic phonons by finite displacements in r²SCAN", "program": "The DFT code for the forces and phonopy 4.13 for the dynamical matrices, with our own scripts for the force constants, their interpolation and the sums", "known_error": "In our tests of r²SCAN on insulators without moments, the highest optical frequency at Γ, without any longitudinal shift, was typically 1.3% from the measured one (91 crystals) and the entropy at 298 K 1.2% (62), with nine in ten within about 6 and 4%, but one soft polar mode was 30% too low. Those tests had phonopy's usual interpolation, and not this one, which hasn't been tested against measurement. It's least sure for the softest sound waves, which it can make too stiff or too soft, and so for the displacements, above all in layers, chains or molecules."}, "notes": ["The force constants are from frozen waves at 8 distinct wavevectors, on a superlattice that is at least 7 Å across.", "The LO–TO splitting is from Born charges and ε∞ found by perturbation theory with r²SCAN.", "The optical frequencies at Γ are without the shift of the longitudinal modes.", "On a superlattice under 10 Å across the displacements may be off by 5% or more, since it has few of the long waves on which they rest.", "The sums over the modes are given whether or not the crystal survives to each temperature, and leave out anharmonicity and thermal expansion.", "An instability between the calculated wavevectors could be missed, as could a weak one to a uniform strain.", "The Debye temperature is that of a Debye spectrum with the same mean frequency, and can lie far from the usual one, which rests on the sound waves.", "Wavevectors q are in the reciprocal axes of the conventional cell.", "The remaining notes are on the crystal's structure and ground state.", "The gap in r²SCAN is typically 20 to 30% too narrow, by our tests."], "structure": {"cell": {"a": 3.884, "b": 11.606, "c": 5.577}, "sites": [["Ga", "1a", 0, 0, 0], ["Ga", "2g", 0, 0.3454, 0.0274], ["Ga", "2h", 0.5, 0.1748, 0.5042], ["As", "1c", 0.5, 0, 0.2597], ["As", "2g", 0, 0.1767, 0.7627], ["S", "1b", 0, 0.5, 0.7964], ["S", "2h", 0.5, 0.3401, 0.2738]], "relaxed_in": "r²SCAN", "starting_structure": "a calculated one, made by putting other elements into a structure from the Materials Project or the Crystallography Open Database and relaxing it with the learned potential PET-OMat"}, "values": {"has_imaginary_modes": false, "highest_frequency_cm-1": 432, "optical_frequencies_at_gamma_cm-1": [52, 67, 70, 83, 87, 88, 91, 96, 120, 130, 148, 161, 198, 226, 234, 243, 252, 261, 261, 264, 267, 271, 271, 276, 278, 280, 334, 351, 366, 411], "highest_longitudinal_frequency_at_gamma_cm-1": 432, "frequencies_at_zone_boundary_cm-1": {"q = (0, 1/2, 0)": [20, 28, 42, 54, 58, 77, 82, 86, 87, 87, 101, 103, 137, 141, 167, 199, 223, 232, 246, 254, 261, 262, 264, 266, 271, 273, 276, 278, 293, 345, 350, 365, 432], "q = (0, 0, 1/2)": [57, 59, 64, 68, 69, 70, 70, 73, 79, 88, 104, 107, 116, 165, 182, 197, 227, 230, 254, 254, 256, 256, 259, 266, 274, 278, 279, 281, 283, 338, 355, 374, 405], "q = (0, 1/2, 1/2)": [61, 61, 63, 66, 67, 71, 75, 75, 84, 88, 98, 113, 122, 152, 171, 201, 232, 235, 254, 254, 255, 256, 260, 266, 273, 278, 279, 281, 281, 338, 355, 372, 406], "q = (1/2, 0, 1/2)": [63, 68, 71, 71, 92, 98, 100, 114, 120, 137, 138, 140, 143, 201, 204, 206, 217, 232, 237, 251, 255, 258, 261, 263, 267, 269, 274, 296, 297, 328, 339, 355, 394], "q = (1/2, 1/2, 1/2)": [72, 73, 75, 84, 93, 94, 95, 104, 122, 133, 135, 140, 147, 196, 202, 211, 218, 227, 236, 252, 257, 258, 262, 262, 267, 269, 275, 295, 298, 332, 336, 354, 396], "q = (1/2, 0, 0)": [72, 80, 83, 84, 89, 98, 104, 105, 108, 126, 127, 133, 142, 188, 189, 211, 234, 240, 249, 252, 253, 254, 256, 261, 262, 271, 276, 304, 306, 331, 340, 356, 393], "q = (1/2, 1/2, 0)": [81, 82, 84, 86, 94, 95, 96, 108, 113, 126, 126, 133, 141, 173, 186, 224, 235, 238, 250, 251, 254, 254, 256, 261, 263, 269, 276, 301, 308, 333, 338, 355, 395]}, "dispersion_cm-1": {"(ζ, 0, 0)": {"ζ = 0": [0, 0, 0, 52, 67, 70, 83, 88, 91, 93, 96, 120, 130, 148, 161, 198, 226, 234, 243, 252, 261, 263, 267, 269, 271, 271, 278, 280, 312, 334, 351, 366, 411], "ζ = 1/4*": [45, 60, 65, 80, 82, 84, 91, 96, 112, 118, 125, 127, 142, 148, 180, 206, 215, 234, 240, 244, 262, 265, 268, 268, 269, 271, 277, 291, 308, 331, 345, 360, 401], "ζ = 1/2": [72, 80, 83, 84, 89, 98, 104, 105, 108, 126, 127, 133, 142, 188, 189, 211, 234, 240, 249, 252, 253, 254, 256, 261, 262, 271, 276, 304, 306, 331, 340, 356, 393]}, "(0, ζ, 0)": {"ζ = 0": [0, 0, 0, 52, 68, 70, 83, 87, 88, 92, 96, 120, 131, 148, 161, 198, 226, 234, 243, 252, 261, 261, 264, 267, 271, 273, 276, 280, 292, 343, 351, 366, 432], "ζ = 1/4*": [13, 18, 35, 47, 63, 73, 82, 87, 88, 89, 101, 110, 134, 145, 164, 199, 224, 234, 244, 253, 261, 262, 264, 267, 271, 273, 276, 279, 292, 344, 351, 365, 432], "ζ = 1/2": [20, 28, 42, 54, 58, 77, 82, 86, 87, 87, 101, 103, 137, 141, 167, 199, 223, 232, 246, 254, 261, 262, 264, 266, 271, 273, 276, 278, 293, 345, 350, 365, 432]}, "(0, 0, ζ)": {"ζ = 0": [0, 0, 0, 52, 67, 70, 83, 87, 88, 91, 96, 120, 130, 150, 161, 198, 226, 234, 243, 252, 261, 261, 264, 271, 271, 276, 278, 280, 289, 334, 357, 373, 411], "ζ = 1/4*": [34, 41, 56, 62, 66, 67, 73, 79, 84, 88, 90, 117, 130, 154, 182, 198, 216, 230, 251, 257, 258, 263, 265, 270, 273, 273, 276, 277, 287, 336, 356, 373, 407], "ζ = 1/2": [57, 59, 64, 68, 69, 70, 70, 73, 79, 88, 104, 107, 116, 165, 182, 197, 227, 230, 254, 254, 256, 256, 259, 266, 274, 278, 279, 281, 283, 338, 355, 374, 405]}}, "density_of_states": {"bin_width_cm-1": 25, "percent_of_modes": [0, 2, 9, 14, 8, 8, 2, 5, 5, 7, 22, 6, 1, 5, 4, 1, 2, 0]}, "mean_frequency_cm-1": 200, "mean_frequency_by_element_cm-1": {"Ga": 178, "As": 193, "S": 245}, "debye_temperature_of_the_mean_frequency_K": 384, "widest_gap_cm-1": 19, "branch_groups": [{"branches": 29, "range_cm-1": [0, 312], "kinetic_energy_percent": {"Ga": 48, "As": 31, "S": 21}}, {"branches": 3, "range_cm-1": [328, 374], "kinetic_energy_percent": {"S": 74, "Ga": 26}}, {"branches": 1, "range_cm-1": [393, 432], "kinetic_energy_percent": {"S": 77, "Ga": 23}}], "zero_point_energy_meV_per_atom": 37.2, "vibrational_free_energy_meV_per_atom": {"50 K": 37, "100 K": 33, "200 K": 16, "298 K": -11, "600 K": -136, "1000 K": -360}, "vibrational_entropy_J_per_K_mol_atoms": {"50 K": 3.3, "100 K": 10.1, "200 K": 22.1, "298 K": 30.8, "600 K": 47.4, "1000 K": 59.9}, "isochoric_heat_capacity_J_per_K_mol_atoms": {"50 K": 6.3, "100 K": 13.6, "200 K": 20.5, "298 K": 22.7, "600 K": 24.4, "1000 K": 24.7}, "isochoric_specific_heat_at_298_K_J_per_g_K": 0.374, "mean_on_site_force_constant_N_per_m": {"Ga": 166, "As": 196, "S": 134}, "rms_displacement_along_one_axis_at_298_K_Å": {"Ga": 0.098, "As": 0.089, "S": 0.106}, "rms_displacement_along_one_axis_at_0_K_Å": {"Ga": 0.044, "As": 0.04, "S": 0.054}, "rms_displacement_by_axis_at_298_K_Å": {"Ga": {"a": 0.099, "b": 0.095, "c": 0.101}, "As": {"a": 0.089, "b": 0.089, "c": 0.091}, "S": {"a": 0.116, "b": 0.098, "c": 0.103}}}, "ground_state": {"method": "r²SCAN", "program": "dft", "energy_above_hull_meV_per_atom": 20, "magnetic_order": "none"}, "notes_on_the_results": {"notes": ["For the interpolation, each force constant, apart from the dipoles' part, which is summed by Ewald's method, is shared among its pair's periodic images, with weights that fall as the seventh power of their distance, and the shares are then adjusted to meet Born and Huang's conditions of rotational invariance and zero stress. That leaves the modes at the superlattice's own wavevectors as they were calculated.", "The zone's boundary is listed only where a wave doubles the cell. The softest mode there has 53% of its kinetic energy on Ga and 40% on As, and moves the atoms mostly along a.", "The dispersion's lines are in the reciprocal axes of the conventional cell, and run from Γ up to the wave that doubles the primitive cell. A point with * is interpolated, which is least sure for the lowest branches, and can make a real mode imaginary, or an imaginary one real. At ζ = 0 the longitudinal modes have their shift for that direction. On a superlattice under 10 Å across, a low mode with * can be off by half or more, as one was in our test of HfVGe."]}, "run_times": {"this_property": ["r²SCAN single point, 23 runs (11 atoms, 96 k-points): 25 to 34 s each on 4 vCPUs (AMD EPYC), summing to 12 min.", "r²SCAN single point, 69 runs (22 atoms, 48 k-points): 15 to 26 s each on 16 vCPUs (AMD EPYC), summing to 23 min.", "r²SCAN DFPT permittivity and Born charges with their ground state (11 atoms, 100 k-points, further k-points of its own for the field's response): 81 s on 16 vCPUs (AMD EPYC).", "phonopy, phonon spectrum and thermal properties from given force constants (11 atoms): 2 s on 4 vCPUs (AMD EPYC).", "phonopy, phonon spectrum and thermal properties from given force constants (11 atoms): 11 s on 1 vCPU (Intel Xeon).", "phonopy, phonon density of states from given force constants (11 atoms): 2 s on 1 vCPU (Intel Xeon).", "phonopy, phonon dispersion from given force constants (11 atoms): 1 s on 1 vCPU (Intel Xeon).", "Together these used 7.4 vCPU-hours."]}}